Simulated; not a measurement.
{"formula": "Hf4Fe4Si7", "space_group": "I4/mmm", "property": "orbital make-up of the electronic states", "method": {"name": "r²SCAN, with Löwdin's projections of the states", "program": "our DFT code", "known_error": "In our tests on 61 crystals, our DFT code and VASP agreed within 0.05 eV on a centre and 1 point on a share nine times in ten, but another choice of orbitals often changes a share by 10 to 60% of itself, and typically moves a centre by 0.1 eV, or by 0.3 for an early metal's d and 0.7 for a metal's p."}, "notes": ["Our DFT code projects the states on free atoms' orbitals, made orthogonal by Löwdin's method, and our own script averages over energy, so counts and shares are approximate.", "A shell's centre is the mean energy of the middle 80% of its filled states, over all its element's atoms, and its marks are the means around their 10% and 90% points. Its count includes its share of the bonds, so a formally empty shell has one too.", "Energies are from the Fermi level, and states are counted down to −12 eV, or −17 for Hf 5d and Si 3p. A shell may have gaps between its marks, so its centre is a mean and needn't be a level. Weight in a distant band can pull a mark far out, and the centre too.", "Densities of states are of both spins, and are converged to about 5%, except beside narrow peaks and in dips. Those at the Fermi level are averaged over about 0.1 eV, so beside a steep edge they take in its tail.", "The rest of the states lies in shells that aren't named, such as most elements' outer s, or in no orbital, as between the atoms. Most metals' empty p shells aren't projected on, so their neighbours' counts and shares take in part of that weight.", "These states are calculated without spin–orbit coupling, which would split Hf 5d.", "The remaining notes are on the crystal's structure and ground state.", "r²SCAN can give a metal moments that are too large, or that the real one lacks, and can choose the wrong order."], "values": {"filled_shells": {"Hf 5d": {"electrons_per_atom": 3.3, "centre_eV": -2.88, "lower_mark_eV": -7.4, "upper_mark_eV": -0.6}, "Fe 3d": {"electrons_per_atom": 7.0, "centre_eV": -2.52, "lower_mark_eV": -4.8, "upper_mark_eV": -0.8}, "Si 3p": {"electrons_per_atom": 2.9, "centre_eV": -4.17, "lower_mark_eV": -8.3, "upper_mark_eV": -1.5}}, "states_at_the_fermi_level_per_eV_per_atom": 0.35, "mean_states_per_eV_per_atom_in_ranges_from_the_fermi_level": {"−1.5 to 0 eV": 0.55, "−0.3 to 0 eV": 0.36, "0 to 0.3 eV": 0.35, "0 to 1.5 eV": 0.52}, "shares_at_the_fermi_level_percent": {"Fe 3d": 46, "Hf 5d": 36, "Si 3p": 12, "the rest": 7}, "states_at_the_fermi_level_per_eV_per_atom_of_its_element": {"Hf 5d": 0.46, "Fe 3d": 0.59, "Si 3p": 0.088}}, "structure": {"cell": {"a": 13.011, "c": 4.953}, "sites": [["Hf", "8h", 0.3633, 0.3633, 0], ["Hf", "8i", 0.1961, 0, 0], ["Fe", "16k", 0.1483, 0.6483, 0.25], ["Si", "4e", 0, 0, 0.2493], ["Si", "8h", 0.2092, 0.2092, 0], ["Si", "8i", 0.4093, 0, 0], ["Si", "8j", 0.2024, 0.5, 0]], "relaxed_in": "r²SCAN", "starting_structure": "a calculated one from the Materials Cloud three-dimensional crystals database, as copied in the data set Massive Atomic Diversity"}, "ground_state": {"method": "r²SCAN", "program": "our DFT code", "energy_above_hull_meV_per_atom": 0, "magnetic_order": "antiferromagnetic"}, "notes_on_the_results": {"notes": ["Within 1.5 eV of the Fermi level the density of states, per eV and atom and averaged over about 0.1 eV, is highest (0.89) at +0.95 eV. It stays above half of that from +0.53 to +1.18 eV. Within 1.5 eV of the Fermi level it is lowest (0.33) at +0.05 eV."]}, "run_times": {"this_property": ["Our DFT code, r²SCAN single point with density of states (60 atoms, 63 k-points, 325-point k-mesh for the density of states, spin-polarised): 7.8 min on 16 vCPUs (AMD EPYC)."]}}